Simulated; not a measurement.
{"formula": "Cs2RbYF6", "space_group": "P-1", "property": "refractive index and optical absorption", "method": {"name": "r²SCAN by independent particles, moved to HSE06's gap, without excitons, local fields, phonons or spin–orbit coupling", "program": "dft", "known_error": "In our tests on 54 crystals with direct gaps over 1.2 eV, it missed the refractive index measured below the gap by 3% on average, while Abbe numbers were about a quarter too high, and absorption near the edge was often only half the measured."}, "notes": ["The onsets rest on HSE06's gap, which is too narrow in such halides, and leave out excitons, which lower a real edge and so take back part of that error. In our tests on five, that gap lay from 1.5 eV under the measured edge of absorption to 0.3 above it.", "The remaining notes are on the crystal's structure and ground state.", "The gap of a halide in r²SCAN is typically 25 to 35% too narrow, by our tests."], "structure": {"cell": {"a": 6.73, "b": 6.765, "c": 6.784, "alpha": 119.05, "beta": 89.96, "gamma": 119.77}, "sites": [["Cs", "2i", 0.2462, 0.4987, 0.7419], ["Rb", "1a", 0, 0, 0], ["Y", "1f", 0.5, 0, 0.5], ["F", "2i", 0.227, 1.008, 0.3394], ["F", "2i", 0.2543, 0.5556, 0.3082], ["F", "2i", 0.3551, 0.0397, 0.7935]], "relaxed_in": "r²SCAN", "starting_structure": "a calculated one from the Alexandria database"}, "values": {"refractive_index_at_long_wavelengths": 1.47, "electronic_permittivity": 2.15, "refractive_index_at_589_nm": 1.47, "birefringence_at_long_wavelengths": 0.002, "birefringence_at_589_nm": 0.002, "abbe_number": 87, "onset_of_direct_absorption_at_1_per_μm_eV": 8.65, "onset_above_band_gap_eV": 0.2, "onset_of_direct_absorption_at_10_per_μm_eV": 9.66, "direct_absorption_at_589_nm_per_μm": 0, "efficiency_of_an_ideal_solar_cell_0.5_μm_thick_by_direct_absorption_percent": 0.0}, "ground_state": {"method": "r²SCAN", "program": "dft", "energy_above_hull_meV_per_atom": 0, "magnetic_order": "none"}, "notes_on_the_results": {"notes": ["Every transition is moved up by 1.22 eV, which makes the least direct gap 8.61 eV, as in HSE06. The band gap in HSE06 is 8.45 eV, and without phonons nothing is absorbed between the two.", "The transition across r²SCAN's least direct gap, at Γ, is allowed: its Kane energy 2|p|²/m is 3.51 eV, as a mean over polarisations. That is summed over the 6 transitions within about 0.03 eV of the lowest.", "The polarisations' onsets lie close together: their spread, from where one reaches 1 per μm to where all do, is 0.03 eV.", "Up to 16 eV, the mean ε₂, smoothed by 0.1 eV, has peaks of 3.7 at 10.9 eV and 3.5 at 14.9 eV."]}, "run_times": {"this_property": ["HSE06 single point with band energies (10 atoms, 3×3×3 k-mesh, bands at 8 k-points): 16 s on 16 vCPUs (Intel Xeon).", "r²SCAN single point with independent-particle optics (10 atoms, 80 k-points, 94 bands, k·p interpolation between the k-points): 90 s on 4 vCPUs (Intel Xeon).", "r²SCAN single point with independent-particle optics (10 atoms, 80 k-points, 1 k-point for the optics, 35 empty bands): 33 s on 4 vCPUs (Intel Xeon).", "Together these used 12 vCPU-minutes."]}}